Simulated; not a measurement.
{"formula": "ZrNiIrIn", "space_group": "F-43m", "property": "band gap", "method": {"name": "HSE06, without phonons or spin–orbit coupling", "program": "dft", "known_error": "In our tests on 44 magnetic insulators of 3d metals, HSE06 missed the measured gap, mostly an edge of absorption, by 0.7 eV on average, and was usually too wide."}, "notes": ["Whether the gap is direct is judged in the zone of the magnetic cell, which is twice as large as the crystal's primitive cell and folds its bands.", "HSE06 can open a false gap in a magnetic chalcogenide, pnictide or intermetallic compound of V, Cr, Fe, Co or Ni that is really a metal, or make a real gap far too wide: in one of our tests three times the measured one.", "HSE06 with spin–orbit coupling isn't set up here for magnets.", "Spin–orbit coupling, which is left out, may change this gap."], "caution": "The crystal's structure or ground state is in some doubt; see the notes after the results.", "structure": {"cell": {"a": 6.417}, "sites": [["Zr", "4a", 0, 0, 0], ["Ni", "4c", 0.25, 0.25, 0.25], ["Ir", "4d", 0.75, 0.75, 0.75], ["In", "4b", 0.5, 0.5, 0.5]], "relaxed_in": "r²SCAN", "starting_structure": "a calculated one from the Alexandria database"}, "values": {"band_gap_eV": 0.7, "gap_type": "indirect", "least_direct_gap_eV": 1.03, "band_gap_with_spin_orbit_eV": null, "sizes_of_the_largest_moments_within_atomic_spheres_μB": {"Ni": 1.05}}, "ground_state": {"method": "r²SCAN", "program": "dft", "energy_above_hull_meV_per_atom": 29, "band_gap_eV": 0.0, "band_gap_with_spin_orbit_eV": 0.0, "magnetic_order": "antiferromagnetic"}, "notes_on_the_results": {"notes": ["The structure was relaxed as a metal's, since r²SCAN leaves it no gap.", "The remaining notes are on the crystal's structure and ground state.", "Only some starts reach its moments, and DFT often gives such a metal moments that the real one lacks, so this one's may not be real.", "Spin–orbit coupling takes the ground state's density of states at the Fermi level from 0.16 to 0.20 per eV per atom."]}, "run_times": {"this_property": ["HSE06 single point with band energies, 3 runs (8 atoms, 108 k-points, spin-polarised): from 39 s (bands at 9 k-points) to 41 s (bands at 10 k-points) on 16 vCPUs (AMD EPYC), summing to 2.0 min.", "HSE06 single point (8 atoms, 108 k-points, spin-polarised): 20 s on 16 vCPUs (AMD EPYC).", "Together these used 37 vCPU-minutes."]}}